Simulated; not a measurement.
{"material": "amorphous LaAlO₃", "defect": "interstitial H", "method": "These results are calculated by density functional theory, in the hybrid HSE06 unless a key names another functional. The film is modelled by 6 periodic cells, with no surface, which were chosen from 8 for a low energy and a wide gap. First the learned potential PET-MAD-S 1.6 quenched them from the melt at about 60 K/ps, with springs to keep hot anions from pairing. r²SCAN then aged each by keeping whichever of over 100 local disturbances lowered it, and r²SCAN+rVV10 relaxed it to zero stress. Plain r²SCAN then relaxed its atoms once more. Each site is a random hollow of a cell. The film only relaxes about the defect, and isn't melted or annealed with it, so an impurity that was there during growth may be bonded otherwise. The search can move the defect by a bond or more, and to another place at each charge. Our plane-wave PAW DFT code relaxed each charge at fixed volume and spin, first in r²SCAN (500 eV) from distorted starts and from the neighbouring charges' structures, and then in HSE06 (450 eV) from the best of those, at the k-point (¼, ¼, ¼), with Γ too for the band edges. Spin–orbit coupling and zero-point motion are left out. Charged cells have Kumagai and Oba's correction, and vertical levels that of Gake et al., both in our own code, with the film's dielectric constants from perturbation theory in r²SCAN, at Γ in one to three of its cells.", "known_error": "In our tests, mostly on vacancies, H and main-group guests in oxides and nitrides, a site's thermodynamic level in HSE06 moved by 0.05 eV in VASP at the same structures (root mean square), by 0.2 in a cell four times as large, and by 0.2 with 60% more starts, which moved a mean of six sites by 0.1. Most hardly moved, and a few by 1 eV or more. Those starts moved HSE06's vertical levels by 0.4 eV, and formation energies in both HSE06 and r²SCAN by 0.2, apart from two sites in Si₃N₄. Where we compared them, HSE06's gaps of such cells lay from about 1.5 eV under measured ones (SiO₂ and AlN) to about 1 over (Nb₂O₅), so whether a level near an edge is in a real film's gap isn't settled.", "check_against_measurements": "In HSE06, eleven vertical levels in amorphous oxides were 0.9 eV from measured absorption, photoemission and detrapping energies (root mean square), which misses our bar of 0.6, though an absorption also has the attraction that these leave out. The error in a change was 1.2 eV, against 2.1 for predicting none. HSE06's thermodynamic levels in two silicate glasses failed against redox potentials in melts: under 80% of pairs were in order, and changes were worse than predicting none. A melt compensates each charge and these cells don't, and the errors follow the defect's charge, by about 1 eV for each unit.", "definitions": "A level is the Fermi level at which two relaxed charges are equal in energy, whatever barrier lies between them. A vertical level keeps the atoms of its first charge, and has no attraction between electron and hole. Each method's edges are its own highest filled and lowest empty levels of the same cell with nothing added. They can be tail states, and they and the film's own traps can lie on the miscoordinated atoms that a fast quench leaves. U is the level at which a charge gains an electron less that at which it loses one. It is given only at sites where every carrier is on or beside the defect, so its mean needn't be the difference of the mean levels. A carrier counts as spread if under about half of it lies in a sphere of 15 atoms' volume. So small a cell can't hold a shallow, hydrogen-like state. A state with no unpaired electron is spin-restricted. Each method has its own state of each charge, which is the lowest that it found, except that one with a spread carrier has to be 0.7 eV lower to count, and one with a carrier trapped elsewhere 0.5 eV. Charges that weren't tried can be lower, as the film itself can trap further carriers. A bond is any contact within 0.45 Å of the covalent radii's sum that no third atom bridges at over 80°. Formation energies have the Fermi level at the method's own valence edge, and exchange atoms with H₂ molecules. They leave out what the glass itself gained, where undoing the defect shows a gain. An atom's spin or share is that in its Voronoi cell.", "charges_tried": ["+1", "0", "−1"], "site": "5 of 6", "place_angstrom": [8.5, 3.12, 10.37], "the_host_cells_atoms_by_number_of_bonds_in_r2scan": {"Al": {"4": 17, "5": 4}, "La": {"5": 2, "6": 3, "7": 13, "8": 3}, "O": {"3": 23, "4": 38, "5": 2}}, "structure_before_relaxing_made_from_the_r2scan_host": {"lattice_angstrom": [[12.096, -0.073, 0.108], [-0.079, 11.02, -0.047], [0.104, -0.046, 11.244]], "positions_angstrom": {"Al1": [0.77, 8.32, 5.55], "Al2": [2.89, 8.77, 4.11], "Al3": [4.6, 5.72, 1.09], "Al4": [5.71, 1.34, 2.55], "Al5": [9.34, 0.6, 2.74], "Al6": [5.94, 9.63, 8.11], "Al7": [11.64, 0.06, 6.78], "Al8": [9.26, 5.46, 4.61], "Al9": [7.1, 4.08, 8.03], "Al10": [11.42, 5.72, 6.35], "Al11": [1.93, 6.3, 7.54], "Al12": [6.08, 7.78, 10.46], "Al13": [5.08, 6.49, 6.6], "Al14": [11.59, 6.5, 3.32], "Al15": [3.02, 8.82, 7.15], "Al16": [7.51, 5.33, 10.33], "Al17": [8.92, 10.6, 7.87], "Al18": [7.37, 9.77, 1.69], "Al19": [12.08, 1.27, 9.54], "Al20": [9.85, -0.16, 10.96], "Al21": [2.77, 9.16, 10.23], "La22": [2.31, 1.0, 4.18], "La23": [10.64, 4.57, 9.66], "La24": [2.7, 2.01, 0.45], "La25": [9.86, 9.1, 4.39], "La26": [9.48, 7.28, 0.85], "La27": [8.74, 2.22, 5.39], "La28": [1.43, 6.04, 11.43], "La29": [11.6, 3.18, 2.11], "La30": [7.63, 3.83, 2.19], "La31": [2.76, 5.39, 3.71], "La32": [8.23, 7.25, 7.61], "La33": [3.66, 0.78, 8.26], "La34": [4.22, 4.38, 9.4], "La35": [6.47, 6.92, 3.92], "La36": [6.75, 1.45, 10.27], "La37": [4.19, 9.48, 1.5], "La38": [0.3, 10.07, 1.31], "La39": [5.9, 10.49, 5.09], "La40": [1.32, 3.11, 7.17], "La41": [5.02, 3.24, 5.57], "La42": [11.62, 8.39, 9.1], "O43": [11.49, 2.68, 8.63], "O44": [7.3, 10.29, 7.16], "O45": [4.6, 9.65, 7.0], "O46": [2.32, 9.49, 5.63], "O47": [11.35, 8.01, 2.48], "O48": [9.45, 2.34, 2.91], "O49": [8.75, 7.04, 5.16], "O50": [3.62, 3.14, 7.52], "O51": [7.16, 2.69, 7.01], "O52": [4.24, 8.27, 10.6], "O53": [6.11, 10.66, 2.53], "O54": [11.71, 9.58, 5.78], "O55": [2.76, 3.28, 4.66], "O56": [4.47, 2.16, 10.04], "O57": [4.62, 8.75, 3.91], "O58": [11.27, 0.91, 11.1], "O59": [-0.23, -0.1, 8.42], "O60": [3.54, 6.91, 1.84], "O61": [8.41, 5.06, 8.61], "O62": [12.29, 3.92, 11.41], "O63": [4.32, 0.97, 5.65], "O64": [11.53, 6.98, 5.07], "O65": [2.51, 9.65, 8.6], "O66": [7.77, 4.57, 4.43], "O67": [1.98, 5.44, 9.04], "O68": [6.65, 3.78, 9.73], "O69": [1.1, 1.65, 2.17], "O70": [12.77, 1.2, 6.09], "O71": [11.29, 6.51, 10.73], "O72": [5.56, -0.17, 9.3], "O73": [1.31, 8.35, 10.8], "O74": [10.83, -0.25, 2.89], "O75": [5.66, 6.04, -0.34], "O76": [2.19, 9.79, 2.88], "O77": [5.73, 5.24, 2.34], "O78": [1.04, 5.3, 6.37], "O79": [2.63, 10.62, 0.06], "O80": [8.4, 11.07, 4.15], "O81": [8.85, 0.26, 9.56], "O82": [6.43, 9.0, 0.47], "O83": [10.46, 9.27, 11.1], "O84": [8.1, 8.48, 2.64], "O85": [10.34, 4.51, 5.63], "O86": [10.87, 6.28, 7.9], "O87": [10.03, 5.63, 3.01], "O88": [1.72, 1.71, 9.43], "O89": [9.61, 9.0, 7.96], "O90": [6.29, 7.61, 6.07], "O91": [1.84, 7.41, 4.37], "O92": [8.64, 4.79, 0.24], "O93": [3.54, 7.05, 7.26], "O94": [5.81, 5.16, 7.52], "O95": [4.0, 1.18, 2.36], "O96": [3.38, 4.54, 0.5], "O97": [6.25, 8.08, 8.74], "O98": [9.91, 0.51, 6.69], "O99": [7.94, 7.06, 10.34], "O100": [1.18, 7.84, 7.22], "O101": [4.66, 5.67, 5.09], "O102": [8.62, 0.02, 1.17], "O103": [6.44, 2.14, 1.2], "O104": [12.73, 5.33, 2.68], "O105": [6.43, 2.05, 4.0], "H106": [8.5, 3.12, 10.37]}}, "gap_in_hse06_ev": 5.19, "gap_in_r2scan_ev": 4.09, "levels": [{"charges": "+1/0", "above_valence_edge_in_hse06_ev": 4.37, "below_conduction_edge_in_hse06_ev": 0.82, "above_valence_edge_in_r2scan_ev": 3.46, "notes_on_hse06": ["Here a carrier lies mainly on the film's atoms beyond the defect's first neighbours at charge 0, in a trap that the film has anyway or that the defect made."]}, {"charges": "0/−1", "above_valence_edge_in_hse06_ev": 2.74, "below_conduction_edge_in_hse06_ev": 2.46, "above_valence_edge_in_r2scan_ev": 1.84, "notes_on_hse06": ["Here a carrier lies mainly on the film's atoms beyond the defect's first neighbours at charge 0, in a trap that the film has anyway or that the defect made."]}, {"charges": "+1/−1", "above_valence_edge_in_hse06_ev": 3.55, "below_conduction_edge_in_hse06_ev": 1.64, "above_valence_edge_in_r2scan_ev": 2.65}], "gained_by_the_glass_itself_in_hse06_ev": 0.02, "gained_by_the_glass_itself_in_r2scan_ev": 0.12, "states_in_hse06": [{"charge": "+1", "unpaired_electrons": 0, "carriers": "on or beside the defect", "lowest_of_the_charges_tried_at_fermi_levels": "below 3.55 eV", "formation_energy_in_hse06_ev": -3.69, "formation_energy_in_r2scan_ev": -2.8, "correction_included_in_hse06_ev": 0.11, "bonds_of_the_added_H": "O at 0.97 Å", "unpaired_electrons_tried_in_either_method": [0], "starts": {"HSE06": 1, "r²SCAN": 34}, "largest_force_ev_per_angstrom": 0.018, "relaxed_positions_of_atoms_that_moved_over_0.15_angstrom": {"Al9": [7.12, 4.06, 7.83], "Al12": [5.72, 7.93, 10.45], "Al16": [7.37, 5.36, 10.55], "Al21": [2.59, 9.26, 10.23], "La23": [10.21, 4.69, 9.4], "La29": [11.63, 3.18, 2.37], "La30": [7.56, 3.72, 2.31], "La40": [1.2, 3.14, 7.38], "O43": [11.49, 2.75, 9.04], "O51": [6.89, 2.54, 7.01], "O52": [4.03, 8.33, 10.61], "O55": [2.85, 3.28, 4.42], "O58": [11.3, 0.68, 11.16], "O61": [8.67, 4.72, 7.57], "O62": [12.73, 3.62, 11.54], "O66": [7.85, 4.44, 4.5], "O68": [6.92, 3.92, 9.6], "O71": [11.3, 6.24, 10.76], "O75": [5.68, 6.2, -0.33], "O79": [2.48, 10.65, 0.12], "O83": [10.32, 9.11, 11.05], "O85": [10.6, 4.46, 5.44], "O89": [9.6, 8.96, 7.81], "O92": [8.42, 4.85, 0.5], "O97": [6.34, 8.13, 8.85], "O99": [8.46, 6.51, 9.84], "H106": [12.46, 3.31, 10.66]}}, {"charge": "0", "unpaired_electrons": 1, "carriers": "some trapped elsewhere in the film", "formation_energy_in_hse06_ev": 0.68, "formation_energy_in_r2scan_ev": 0.66, "bonds_of_the_added_H": "O at 0.97 Å", "atoms_with_most_spin": [{"atom": "La23", "spin": 0.17, "from_the_added_atom_angstrom": 2.9, "bonds": "O at 2.35, O at 2.35, O at 2.36, O at 2.38, O at 2.51 Å"}, {"atom": "La29", "spin": 0.17, "from_the_added_atom_angstrom": 3.0, "bonds": "O at 2.24, O at 2.38, O at 2.43, O at 2.48, O at 2.83 Å"}, {"atom": "La30", "spin": 0.15, "from_the_added_atom_angstrom": 5.7, "bonds": "O at 2.26, O at 2.30, O at 2.33, O at 2.48, O at 2.65, O at 2.73 Å"}], "other_minima": [{"uncorrected_energy_over_this_in_hse06_ev": 1.13, "unpaired_electrons": 1, "carriers": "on or beside the defect"}], "unpaired_electrons_tried_in_either_method": [1], "starts": {"HSE06": 2, "r²SCAN": 22}, "largest_force_ev_per_angstrom": 0.011, "relaxed_positions_of_atoms_that_moved_over_0.15_angstrom": {"Al12": [5.67, 8.01, 10.44], "Al16": [7.27, 5.51, 10.7], "Al21": [2.54, 9.34, 10.2], "La23": [10.25, 4.65, 9.38], "La27": [8.63, 2.23, 5.54], "La29": [11.52, 3.21, 2.23], "La30": [7.58, 3.69, 2.28], "La32": [8.22, 7.09, 7.52], "La37": [4.07, 9.6, 1.53], "La40": [1.24, 3.12, 7.3], "La42": [11.47, 8.33, 9.09], "O43": [11.53, 2.73, 8.95], "O48": [9.45, 2.28, 3.1], "O51": [6.84, 2.58, 7.14], "O52": [4.01, 8.48, 10.55], "O58": [11.33, 0.67, 11.14], "O60": [3.34, 6.99, 1.65], "O61": [8.67, 4.65, 7.61], "O62": [12.8, 3.62, 11.46], "O65": [2.49, 9.81, 8.56], "O68": [6.94, 4.01, 9.76], "O71": [11.29, 6.24, 10.76], "O73": [1.14, 8.42, 10.71], "O75": [5.51, 6.28, -0.37], "O77": [5.32, 5.21, 2.49], "O79": [2.42, 10.7, 0.13], "O83": [10.29, 9.14, 11.07], "O85": [10.56, 4.45, 5.49], "O89": [9.56, 8.95, 7.8], "O92": [7.74, 5.6, 1.09], "O97": [6.4, 8.16, 8.88], "O99": [8.52, 6.39, 9.9], "H106": [12.51, 3.32, 10.58]}}, {"charge": "−1", "unpaired_electrons": 0, "lowest_of_the_charges_tried_at_fermi_levels": "above 3.55 eV", "formation_energy_in_hse06_ev": 3.42, "formation_energy_in_r2scan_ev": 2.5, "correction_included_in_hse06_ev": 0.1, "bonds_of_the_added_H": "La at 2.58, La at 2.61, La at 2.63 Å", "unpaired_electrons_tried_in_either_method": [0], "starts": {"HSE06": 1, "r²SCAN": 22}, "largest_force_ev_per_angstrom": 0.021, "relaxed_positions_of_atoms_that_moved_over_0.15_angstrom": {"Al4": [5.58, 1.34, 2.44], "Al5": [9.25, 0.58, 2.92], "Al12": [5.68, 8.02, 10.44], "Al16": [7.27, 5.49, 10.73], "Al21": [2.52, 9.31, 10.2], "La23": [10.34, 4.56, 9.51], "La24": [2.49, 2.14, 0.37], "La27": [8.9, 2.57, 5.83], "La30": [7.63, 3.65, 2.33], "La32": [8.26, 7.06, 7.55], "La37": [4.04, 9.63, 1.51], "La42": [11.48, 8.31, 9.12], "O48": [9.43, 2.29, 3.24], "O51": [6.84, 2.56, 7.16], "O52": [4.02, 8.49, 10.56], "O55": [2.82, 3.29, 4.51], "O58": [11.31, 0.72, 11.1], "O60": [3.33, 6.97, 1.65], "O61": [8.74, 4.42, 7.62], "O62": [12.82, 3.63, 11.55], "O68": [6.94, 3.98, 9.81], "O71": [11.27, 6.23, 10.81], "O73": [1.13, 8.37, 10.69], "O75": [5.53, 6.29, -0.35], "O77": [5.31, 5.24, 2.52], "O79": [2.37, 10.68, 0.11], "O80": [8.26, 10.88, 4.19], "O83": [10.29, 9.16, 11.09], "O85": [10.52, 4.49, 5.51], "O89": [9.54, 8.93, 7.85], "O92": [7.74, 5.59, 1.12], "O94": [5.92, 5.28, 7.65], "O95": [3.89, 1.13, 2.23], "O96": [3.43, 4.57, 0.36], "O97": [6.41, 8.15, 8.88], "O99": [8.53, 6.31, 9.89], "O105": [6.26, 2.08, 3.87], "H106": [9.6, 3.4, 11.73]}}]}